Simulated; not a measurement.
{"formula": "GdInBr6", "space_group": "C2", "property": "Mössbauer parameters", "of": {"nucleus": "155Gd"}, "method": {"name": "r²SCAN+rVV10", "program": "dft", "known_error": "In our tests its isomer shifts missed 17 measured ones by 0.02 mm/s on average, of a range of 0.7."}, "notes": ["The parameters are for atoms at rest. Velocities are for the γ ray of 86.5 keV. The coupling is eQVzz, for the ground level's tabulated quadrupole moment Q of +1270 mb (Stone, IAEA, INDC(NDS)-0833, 2021).", "The isomer shift is against a source in SmPd₃, from the density at the nucleus by a straight line that is fitted to the measured shifts of 17 sites. Thirteen of those sites are in closely related silicides, and none is in an oxide. In our tests on three metals, Vzz was 0.4 to 1.6 times the measured one.", "Spin–orbit coupling is left out, which can move the gradients at and beside Gd and In. In our tests it moved some heavy elements' by next to nothing, and Bi's in Bi₂Se₃ by over half.", "The gradients are those of the magnetic state, whose order, uneven filling of the orbitals or slight distortion can give a site a gradient or an asymmetry that the structure's symmetry forbids.", "The remaining notes are on the crystal's structure and ground state.", "The gap of a halide in r²SCAN+rVV10 is typically 25 to 35% too narrow, by our tests.", "r²SCAN+rVV10 can choose the wrong magnetic order, or give one to a crystal that really has none."], "caution": "The crystal's structure or ground state is in some doubt; see the notes after the results.", "values": {"sites": {"Gd": {"isomer_shift_mm_per_s": 0.51, "quadrupole_coupling_mm_per_s": 1.28, "Vzz_1e21_V_per_m2": 2.9, "asymmetry": 0.32, "Vzz_axis": "at 57° to its shortest bond (to Br)"}}}, "structure": {"cell": {"a": 6.927, "b": 11.995, "c": 6.739, "beta": 109.8}, "sites": [["Gd", "2a", 0, 0, 0], ["In", "2a", 0, 0.3323, 0], ["Br", "4c", 0.2347, 0.1733, 0.2526], ["Br", "4c", 0.2358, 0.3341, 0.7551], ["Br", "4c", 0.257, 0.9896, 0.7513]], "relaxed_in": "r²SCAN+rVV10", "starting_structure": "a calculated one from the Open Quantum Materials Database"}, "ground_state": {"method": "r²SCAN+rVV10", "program": "dft", "energy_above_hull_meV_per_atom": 28, "magnetic_order": "ferromagnetic", "kind_of_order_is_decided_in_this_method": false}, "notes_on_the_results": {"notes": ["No hyperfine field is given, since in our tests at Eu and Gd its contact part was 3 to 8 times the whole measured field.", "The remaining notes are on the crystal's structure and ground state.", "The magnetic order is undecided, since the lowest states are too close to rank with confidence."]}, "run_times": {"this_property": ["r²SCAN+rVV10 single point with electric field gradients (8 atoms, 192 k-points, spin-polarised): 92 s on 16 vCPUs (Intel Xeon)."]}}